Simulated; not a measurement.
{"formula": "BaSrAuP", "space_group": "F-43m", "property": "large polarons", "method": {"name": "r²SCAN+rVV10, by Fröhlich's model and Feynman's solution of it, from the band masses, the Born charges and the vibrations at Γ, with the response to a field in r²SCAN", "program": "dft", "known_error": "In our tests on six simple semiconductors and halides, the electrons' coupling lay within 20% of the value that follows from measurements in five (listed by Devreese, arXiv:cond-mat/0004497) and was half of it in CuCl (whose measured phonon we took from memory), and holes, edges of d or f bands and compounds of Pb, Bi or Po weren't tested."}, "notes": ["Spin–orbit coupling is left out. Where an edge is made of the levels of Au, other than s levels, it can change that carrier's mass severalfold, and the other values change with the mass.", "Masses are in electron masses, at the polar phonons' energy from each band edge, and α is the Fröhlich coupling. The model leaves out short-range forces, which can trap a carrier whatever its α.", "Here k is in the reciprocal vectors of the cell that is given."], "caution": "Some of these results are doubtful; see the notes after them.", "values": {"electron_frohlich_coupling": 0.354, "electron_polaron_binding_meV": 9.6, "electron_polaron_mass_m_e": 0.18, "hole_frohlich_coupling": null, "hole_polaron_binding_meV": null, "hole_polaron_mass_m_e": null, "mean_longitudinal_polar_phonon_meV": 27}, "structure": {"cell": {"a": 7.657}, "sites": [["Ba", "4a", 0, 0, 0], ["Sr", "4b", 0.5, 0.5, 0.5], ["Au", "4c", 0.25, 0.25, 0.25], ["P", "4d", 0.75, 0.75, 0.75]], "relaxed_in": "r²SCAN+rVV10", "starting_structure": "a calculated one from the Alexandria database"}, "ground_state": {"method": "r²SCAN+rVV10", "program": "dft", "energy_above_hull_meV_per_atom": 67, "magnetic_order": "none"}, "notes_on_the_results": {"notes": ["ε∞ is 15.56 and ε₀ is 32.4, and 1/ε∞ − 1/ε₀, as a mean over directions, is 0.0334. The longitudinal polar modes that screen most lie at about 27 meV.", "Electrons, at a point near k = (0.45, 0, 0): the conductivity mass is 0.17, and α uses ⟨√m⟩² = 0.22. Summed over the polar modes, α is 0.35, and with a mean phonon of 27 meV the length √(ħ/2mω) is 25.1 Å. The polaron is bound by 9.6 meV, and its mass is 0.18. With the band's anisotropy, the coupling adds to the polaron's mass, to first order, as α = 0.48 would in a round band. By direction and band, the masses run from about 0.068 to 0.53 or more, so one mass stands for them only roughly.", "Holes, at L: the conductivity mass is 0.52, and α uses ⟨√m⟩² = 0.44. Summed over the polar modes, α is 0.50, and with a mean phonon of 27 meV the length √(ħ/2mω) is 18.0 Å. The polaron is bound by 13.5 meV, and its mass is 0.59. With the band's anisotropy, the coupling adds to the polaron's mass, to first order, as α = 0.73 would in a round band. By direction and band, the masses run from about 0.17 to 40 or more, so one mass stands for them only roughly. The conductivity mass and the polaron's mass are unsure, since they depend on how the band is interpolated and averaged between the calculated directions. None of these numbers for the holes counts as a value, since in some directions their band turns back short of the energy at which its mass is fitted, so that the fitted masses jump from one direction to the next.", "Each band within 0.12 eV of an edge is calculated out to 0.4 Å⁻¹ from it, and interpolated smoothly between the calculated directions. The conductivity mass is from the carriers' mean squared speed in those bands, by Boltzmann's weights. Their kT is set to two fifths of the phonons' energy, so that a parabolic band's current would be carried at that energy.", "For the coupling and the range of masses, a band is taken as a parabola in each direction, which understates α and the polaron's mass where it flattens further out. Where it doesn't reach the phonons' energy, the parabola is fitted where it comes nearest to that, and is rough. In the coupling, a split-off band counts by its Boltzmann factor at 300 K, or is left out if it's over 0.04 eV away and flat in some direction. A polaron's mass is the conductivity mass times the factor that Feynman's whole solution gives for the ellipsoid that best fits its band.", "With so narrow a calculated gap, ε∞ and a light band's mass can be far off, and the polarons' values with them.", "The remaining notes are on the crystal's structure and ground state.", "At its size, the gap in r²SCAN+rVV10 is typically 20 to 40% too narrow, by our tests, and can be under half the real one."]}, "run_times": {"this_property": ["r²SCAN+rVV10 finite-difference Γ-point phonons with their ground state (4 atoms, 6×6×6 k-mesh): 50 s on 4 vCPUs (Intel Xeon).", "r²SCAN DFPT permittivity and Born charges with their ground state (4 atoms, 6×6×6 k-mesh, 10×10×10 k-mesh for the density and further k-points of its own for the field's response): 1.7 min on 4 vCPUs (Intel Xeon).", "r²SCAN+rVV10 single point with band energies, 2 runs (4 atoms, 5×5×5 k-mesh): 12 s (bands at 35 k-points) and 13 s (bands at 50 k-points) on 4 vCPUs (Intel Xeon).", "Together these used 12 vCPU-minutes."]}}